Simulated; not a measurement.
{"material": "rutile TiO₂ with 2 Al for Ti and 1 O vacancy in 8 formula units, in the lowest arrangement found, as a (101) film clamped to the lattice of SnO₂", "wanted": "its permittivity, soft modes and gap, as a capacitor's dielectric", "series": ["rutile TiO₂ with n times 2 Al for Ti and 1 O vacancy, in the lowest arrangement found, as a (101) film clamped to the lattice of SnO₂: the share changes", "rutile TiO₂ with 2 Al for Ti and 1 O vacancy in 8 formula units, in the lowest arrangement found, as a (hkl) film clamped to the lattice of SnO₂: the film's plane changes", "rutile TiO₂ with 2 Al for Ti and 1 O vacancy in 8 formula units, in the lowest arrangement found, as a (101) film clamped to the lattice of an electrode: the electrode changes", "rutile TiO₂ with 2 Al for Ti and 1 O vacancy in 8 formula units, in the lowest arrangement found, as a (101) film strained towards the lattice of SnO₂: the share of the misfit changes", "rutile TiO₂ with 2 M for Ti and 1 O vacancy in 8 formula units, in the lowest arrangement found, as a (101) film clamped to the lattice of SnO₂: M changes"], "method": "Plane-wave PAW DFT in VASP 6.6.1 (a patched build, r10), at 0 K and without spin, in a neutral periodic cell, Ti₆Al₂O₁₅. It has a cutoff of 600 eV, mostly the GW potentials, a correction for Pulay stress, and 16 k-points, moved a quarter of a step off Γ. The learned potential PET-MAD relaxed all 16 distinct arrangements of the added and missing atoms, and the film keeps the stress-free cell's. It then searched for distortions from 33 shaken starts, and PBEsol relaxed its lowest 2 minima and went on from the lowest. The arrangements had two searches, of which the second and longer favoured symmetric ones, and replaced the first only if PBEsol put it 3 meV per formula unit lower. As the cell repeats, its added Al atoms form endless sheets of sites under 4.7 Å apart. Each functional relaxed the atoms and the lattice itself, and went on downhill wherever a vibration at Γ was unstable, alone or with a strain, whose stiffness was taken from the learned potential. So only distortions with this cell's period were tried. The film is a bulk cell with no surfaces, which can stretch and shear out of its plane. Its strain is counted from the stress-free cell's lattice in the same functional, with the shear that its dopants' order gives it, and is positive in tension. The electrode gives only its lattice, which is relaxed in that functional without spin. The misfit is between the two crystals' lattices, each averaged to its ideal phase's symmetry. Force constants are by central differences: along all 66 directions in PBEsol, and along the soft and polar ones (10 in r²SCAN+rVV10 and 10 in the LDA) in the others, with PBEsol's between the rest. Optical permittivities and Born charges are by perturbation theory, which VASP doesn't have for meta-GGAs. So each permittivity that is labelled r²SCAN+rVV10 has that functional's structure and forces, but PBEsol's optical part and Born charges on that structure. For fields of 1 MV/cm, the atoms are relaxed at fixed strain under the field's forces on their zero-field Born charges, with the symmetry that the field leaves. Gaps are on a finer mesh through Γ. A hybrid's is for the r²SCAN+rVV10 structure, as PBEsol's gap there plus the hybrid's change from it on a coarse mesh. The dielectric-dependent hybrid is PBE0 with its share of exact exchange set to 1 over PBEsol's mean optical permittivity there.", "definitions": "Permittivities are relative and at fixed strain, for one domain with classical ions at 0 K, and have no part from moving walls, hopping defects or carriers. a, b and c are the conventional axes of the ideal rutile structure, as this cell deforms them. Where it shears them, values along a, b and c are along the three perpendicular directions that lie nearest to them. A mean is a third of the trace. A numerical range is for every force constant being 0.1 eV/Å² stiffer or softer, and a permittivity is given as over a value where a direction that carries a dipole is too flat to resolve. The permittivity between two fields is the change in electric displacement over the change in field, each applied to the relaxed cell. An axis's soft mode is the lowest transverse vibration that gives at least a tenth of the ions' permittivity along it, or else the one that gives most. Where several give about a tenth, a slight change in the forces can change which that is. Even with no strain, a film's plane can split equal vibrations, and so their share. A negative frequency is an imaginary one. A polar distortion is one that allows a polarisation which the ions on their ideal sites wouldn't, and may be only a dopant's off-centring. Shifts are from the nearest ideal sites, less the anions' mean shift. Their polarisation has no part from the electrons, and includes that of the atoms that move around a dopant or vacancy, which isn't ferroelectricity. Space groups hold within 0.012 Å, and coordinations are Hoppe's effective ones. A cell's framework is the bonds of the cations on Ti's sites, up to 1.3 times each one's mean length. The cell counts as its phase while it keeps most of the ideal framework's bonds, gains few others, and keeps roughly its shape, so it may be tilted, distorted, or rebuilt around a dopant.", "known_errors": ["Against measurements, where the first method is judged by marks that were set beforehand. In these checks alone, a cell with any polar distortion counts as having a 1/ε of 0, since none of the measured crystals is ferroelectric.", "1/ε of rutile, anatase, SnO₂ and GeO₂ at room temperature, in r²SCAN+rVV10, PBEsol and the LDA: 7 values are off by a mean 27%, 31% and 21%, or with signs −23%, −31% and −19% (mark 20%). That misses.", "1/ε of rutile, titanates and BaZrO₃ under 50 K, in r²SCAN+rVV10, PBEsol and the LDA: 6 values are off by a mean 32%, 49% and 31%, or with signs −27%, −49% and −2.7% (mark 20%). That misses.", "1/ε between undoped oxides or their axes, in r²SCAN+rVV10, PBEsol and the LDA: 20 changes are off by 23%, 24% and 26% of their mean size (mark 50%); the sign is right in 20, 20 and 20 of 20 (mark 80%). That passes. Scored again afterwards, with each polar cell's own permittivity: 20 changes are off by 24%, 26% and 26% of their mean size; the sign is right in 20, 19 and 20 of 20.", "1/ε with doping or alloying, in rutile, perovskites and MgO, where Al in rutile has only a sign, in r²SCAN+rVV10, PBEsol and the LDA: 7 changes are off by 132%, 122% and 136% of their mean size (mark 50%); the sign is right in 8, 5 and 7 of 10 (mark 80%). That misses. Scored again afterwards, with each polar cell's own permittivity: 7 changes are off by 62%, 72% and 63% of their mean size; the sign is right in 8, 6 and 7 of 10.", "Anatase's soft mode under strain, with no measurement on strained rutile, in r²SCAN+rVV10, PBEsol and the LDA: 3 changes are off by 113%, 121% and 62% of their mean size (mark 50%); the sign is right in 3, 3 and 3 of 3 (mark 100%). That misses.", "SrTiO₃'s permittivity between ±1 MV/cm at room temperature, from a fit that is probably extrapolated, and which of two directions in rutile a field lowers more, in r²SCAN+rVV10, PBEsol and the LDA: 1 value is off by 39%, 54% and 17%, or with signs 39%, 54% and 17% (mark 30%); the sign is right in 1, 1 and 1 of 1 (mark 100%). That misses.", "Undoped oxides' soft modes at room temperature, in r²SCAN+rVV10, PBEsol and the LDA: 11 values are off by a mean 17%, 27% and 15%, or with signs −14%, −27% and −9% (mark 15%). That misses.", "Lattice constants from rutile to RuO₂, IrO₂ and SnO₂, in r²SCAN+rVV10, PBEsol and the LDA: 6 changes are off by 10%, 17% and 16% of their mean size (mark 20%); the sign is right in 6, 6 and 6 of 6 (mark 100%). That passes.", "Undoped oxides' lattice constants at room temperature, in r²SCAN+rVV10, PBEsol and the LDA: 12 values are off by a mean 0.2%, 0.3% and 1.2%, or with signs −0.2%, −0.3% and −1.2% (mark 0.5%). That passes.", "Undoped oxides' optical permittivity, which for the first method is PBEsol's on its structure, in r²SCAN+rVV10, PBEsol and the LDA: 7 values are off by a mean 15%, 16% and 15%, or with signs 15%, 16% and 15% (mark 10%). That misses.", "Undoped oxides' gaps, mostly optical ones, in HSE06, the dielectric-dependent hybrid, r²SCAN+rVV10, PBEsol and the LDA: 18 values are off by a mean 8%, 6%, 29%, 42% and 40%, or with signs −2.6%, 3.0%, −29%, −42% and −40% (mark 10%); 11 changes are off by 38%, 20%, 38%, 48% and 43% of their mean size (mark 50%); the sign is right in 10, 11, 10, 9 and 10 of 11 (mark 80%). That passes.", "Undoped rutile TiO₂ is much too soft here. Its permittivity in r²SCAN+rVV10 is about 270 along a and 440 along c, against a measured 90 and 167 at room temperature, and 115 and 251 at 4 K (Samara and Peercy). So it probably turns polar too readily with strain or dopants. In PBEsol even the stress-free crystal distorts, by its vibration at (½, ½, ¼), which the real one doesn't.", "A ferroelectric cell's permittivity is that of one frozen domain. So a dopant or strain that makes it more polar can lower it here, and yet raise it at room temperature, by bringing the Curie point nearer. No such permittivity has a check against measurements.", "A finer k-mesh moved a soft mode's force constant by up to 0.1 eV/Å² in rutile, anatase and SrTiO₃, which is about 3% of a permittivity of 100, and 30% of one of 1,000. Equivalent axes can differ by as much. Four cases were repeated whole on finer meshes, which moved their gaps by under 1%.", "In the first 63 repeats in Quantum ESPRESSO, with other potentials, PBEsol's 1/ε differed by a median 3%. Soft crystals differed more: KTaO₃'s permittivity was about 330 here and 2,500 there, and BaO's 109 and 75.", "A doped cell is one arrangement, and not an average over them. So the arrangement, and the cell's shape, can decide the sign of a change, and of a trend with the share.", "The learned potential slightly favours polar forms. Of the first 135 cells that were searched again from another seed, two ended lower, by 1 and 4 meV per formula unit. "], "doubts": ["Some of these results are doubtful; see the notes after them."], "static_permittivity_normal_to_the_film": {"r²SCAN+rVV10": 74.6, "PBEsol": 70.9, "LDA": 75.6}, "static_permittivity_along_a_b_c": {"r²SCAN+rVV10": [36.1, 40.2, 113], "PBEsol": [35.5, 39.4, 98.1], "LDA": [35.7, 39.0, 118]}, "mean_static_permittivity": {"r²SCAN+rVV10": 63.0, "PBEsol": 57.7, "LDA": 64.4}, "principal_static_permittivities": {"r²SCAN+rVV10": [17.5, 45.1, 126], "PBEsol": [16.5, 49.1, 107], "LDA": [18.4, 41.6, 133]}, "optical_permittivity_along_a_b_c": {"PBEsol on the r²SCAN+rVV10 structure": [5.07, 5.13, 6.29], "PBEsol": [4.96, 5.02, 6.18], "LDA": [5.12, 5.19, 6.34]}, "normal to the film": {"static_permittivity's_numerical_range": {"r²SCAN+rVV10": [70.8, 79.4], "PBEsol": [67.5, 75.0], "LDA": [71.8, 80.1]}, "permittivity_between_fields_of_±1_MV_per_cm": {"r²SCAN+rVV10": 76.1, "PBEsol": 73.7, "LDA": 78.3}, "polarisation_gained_in_each_field_uC_per_cm2": {"r²SCAN+rVV10": [5.64, 7.66], "PBEsol": [5.45, 7.43], "LDA": [5.7, 7.98]}, "energy_stored_in_each_field_J_per_cm3": {"r²SCAN+rVV10": [2.69, 3.99], "PBEsol": [2.59, 3.95], "LDA": [2.72, 4.15]}}, "soft_mode_along_a_b_c_per_cm": {"r²SCAN+rVV10": [106, 106, 106], "PBEsol": [114, 114, 112], "LDA": [108, 108, 70]}, "its_share_of_the_ions'_permittivity": {"r²SCAN+rVV10": [0.19, 0.3, 0.64], "PBEsol": [0.13, 0.23, 0.14], "LDA": [0.22, 0.31, 0.11]}, "the_cell's_lowest_and_highest_optical_vibration_per_cm": {"PBEsol": [64, 839]}, "gap_eV": {"r²SCAN+rVV10": 2.62, "PBEsol": 2.29, "LDA": 2.18, "HSE06": 3.83, "dielectric-dependent hybrid": 3.93}, "dielectric-dependent_hybrid's_share_of_exact_exchange": 0.182, "space_group": {"r²SCAN+rVV10": "P1, whose arrangement is itself polar", "PBEsol": "P1, whose arrangement is itself polar", "LDA": "P1, whose arrangement is itself polar"}, "a_b_c_A": {"r²SCAN+rVV10": [4.721, 4.748, 2.919], "PBEsol": [4.755, 4.77, 2.909], "LDA": [4.692, 4.725, 2.891]}, "angles_deg": {"r²SCAN+rVV10": [88.8, 93.7, 87.8], "PBEsol": [88.7, 93.7, 87.5], "LDA": [88.9, 94.1, 87.9]}, "volume_per_formula_unit_A3": {"r²SCAN+rVV10": 32.62, "PBEsol": 32.88, "LDA": 31.94}, "mean_polar_shift_of_Ti_along_a_b_c_A": {"r²SCAN+rVV10": [-0.091, -0.07, 0.059], "PBEsol": [-0.106, -0.072, 0.07], "LDA": [-0.086, -0.065, 0.061]}, "polarisation_of_the_ions'_shifts_by_formal_charges_uC_per_cm2": {"r²SCAN+rVV10": 21.6, "PBEsol": 23.8, "LDA": 21.1}, "as_a_film": {"normal_along_a_b_c": [0.54, -0.02, 0.84], "electrode's_a_c_A": {"r²SCAN+rVV10": [4.747, 3.201], "PBEsol": [4.769, 3.211], "LDA": [4.724, 3.192]}, "strain_of_a_c_that_sets_the_plane_percent": {"r²SCAN+rVV10": [4.71, 8.37], "PBEsol": [4.86, 8.95], "LDA": [4.9, 9.05]}, "mean_stress_in_the_plane_GPa": {"r²SCAN+rVV10": 12.9, "PBEsol": 11.6, "LDA": 13.7}, "energy_over_the_stress-free_cell_meV_per_formula_unit": {"r²SCAN+rVV10": 152.3, "PBEsol": 147.1, "LDA": 165.7}}, "what_explains_them_in_r²SCAN+rVV10": {"by_element": {"Al": {"mean_bond_A": 1.899, "shortest_bond_A": 1.775, "coordination": 5.2, "largest_shift_A": 0.29, "mean_PBEsol_born_charge_along_a_b_c_e": [3.41, 3.48, 3.6]}, "Ti": {"mean_bond_A": 1.928, "shortest_bond_A": 1.742, "coordination": 4.9, "largest_shift_A": 0.49, "mean_PBEsol_born_charge_along_a_b_c_e": [4.6, 4.68, 6.22]}, "O": {"largest_shift_A": 0.29, "mean_PBEsol_born_charge_along_a_b_c_e": [-2.29, -2.34, -2.97]}}, "framework's_bonds": {"ideal": 45, "lost": 0, "new": 0}, "cations_on_the_sites_beside_each_anion_vacancy": ["Al Ti Ti"], "valence_edge": {"over_the_mean_potential_at_the_oxygen_cores_eV": 122.56, "elements'_shares": {"O": 0.96}}, "conduction_edge": {"over_the_mean_potential_at_the_oxygen_cores_eV": 125.18, "elements'_shares": {"Ti": 0.89, "O": 0.09}}}, "changes": {"from": "rutile TiO₂ with 2 Al for Ti and 1 O vacancy in 8 formula units, in the lowest arrangement found, as a (101) film at 0% biaxial strain", "1000 over the static permittivity normal to the film": {"r²SCAN+rVV10": -3.6, "PBEsol": -0.8, "LDA": -3.9, "methods_agree_on_the_sign": "yes"}, "1000 over the mean static permittivity": {"r²SCAN+rVV10": -7.9, "PBEsol": -4.8, "LDA": -7.6, "methods_agree_on_the_sign": "yes"}, "the permittivity between fields of ±1 MV/cm normal to the film": {"r²SCAN+rVV10": 18.0, "PBEsol": 7.9, "LDA": 20.3, "methods_agree_on_the_sign": "yes"}, "the gap, in eV": {"r²SCAN+rVV10": 0.05, "PBEsol": 0.12, "LDA": 0.04, "HSE06": 0.03, "dielectric-dependent hybrid": 0.15, "methods_agree_on_the_sign": "yes"}}, "r²SCAN+rVV10_structure": {"cell_A": [[4.783, 4.856, -0.247], [4.641, -4.638, -0.283], [-4.666, -0.209, -5.572]], "fractional_positions": {"Al": "0.3723 0.8699 0.7356; 0.8721 0.3876 0.7890", "Ti": "0.1023 0.6322 0.2610; 0.3292 0.2567 0.5037; 0.5802 0.0969 0.2030; 0.9741 0.9955 0.9964; 0.7200 0.7459 0.4990; 0.4538 0.4907 0.9880", "O": "0.3760 0.1797 0.7438; 0.3843 0.5623 0.7379; 0.0701 0.7538 0.5102; 0.4535 0.7559 0.5068; 0.1338 0.3196 0.2591; 0.1450 0.9444 0.2649; 0.1802 0.4885 0.9777; 0.8794 0.0782 0.7528; 0.8765 0.6842 0.7624; 0.6080 0.2574 0.5138; 0.6209 0.4301 0.2539; 0.3035 0.9909 0.9819; 0.6889 0.9997 0.9940; 0.6148 0.8195 0.2430; 0.8162 0.5104 0.0222"}}, "notes_on_the_results": {"doubts": ["Since the film keeps the shear of its dopants' order, lengths in its plane differ by up to 1.2% in r²SCAN+rVV10 from those of an unsheared film on that electrode, whose permittivity could differ by tens of percent.", "In r²SCAN+rVV10, PBEsol and the LDA the cell is polar, so its permittivity may be a frozen ferroelectric's, and far from that at room temperature."]}, "run_times": ["a search with the learned potential PET-MAD, 3 runs (12 to 23 atoms): 35 to 105 s each on 16 vCPUs (AMD EPYC, Intel Xeon).", "a search with the learned potential PET-MAD (23 atoms): 110 s on 32 vCPUs (Intel Xeon).", "PBEsol relaxation in VASP, 11 runs (12 to 23 atoms): 138 to 402 s each on 16 vCPUs (AMD EPYC, Intel Xeon).", "PBEsol forces on displaced atoms in VASP, 16 runs (23 atoms): 676 to 1,400 s each on 16 vCPUs (AMD EPYC, Intel Xeon).", "r²SCAN+rVV10 relaxation in VASP, 4 runs (12 to 23 atoms): 469 to 1,259 s each on 16 vCPUs (AMD EPYC, Intel Xeon).", "PBEsol permittivity and Born charges by perturbation theory in VASP, 3 runs (23 atoms): 847 to 1,410 s each on 16 vCPUs (AMD EPYC, Intel Xeon).", "r²SCAN+rVV10 forces on displaced atoms in VASP, 11 runs (23 atoms): 490 to 999 s each on 16 vCPUs (AMD EPYC, Intel Xeon).", "r²SCAN+rVV10 relaxation under constant forces in VASP, 3 runs (23 atoms): 966 to 1,347 s each on 16 vCPUs (AMD EPYC, Intel Xeon).", "r²SCAN+rVV10 levels on a fine mesh in VASP (23 atoms): 375 s on 16 vCPUs (AMD EPYC).", "PBEsol relaxation under constant forces in VASP, 2 runs (23 atoms): 185 to 264 s each on 16 vCPUs (Intel Xeon).", "PBEsol levels on a fine mesh in VASP, 3 runs (23 atoms): 160 to 307 s each on 16 vCPUs (AMD EPYC, Intel Xeon).", "LDA relaxation in VASP, 3 runs (12 to 23 atoms): 231 to 656 s each on 16 vCPUs (AMD EPYC, Intel Xeon).", "LDA forces on displaced atoms in VASP, 4 runs (23 atoms): 158 to 824 s each on 16 vCPUs (AMD EPYC, Intel Xeon).", "LDA permittivity and Born charges by perturbation theory in VASP (23 atoms): 985 s on 16 vCPUs (AMD EPYC).", "LDA relaxation under constant forces in VASP, 2 runs (23 atoms): 252 to 454 s each on 16 vCPUs (AMD EPYC, Intel Xeon).", "LDA levels on a fine mesh in VASP (23 atoms): 235 s on 16 vCPUs (AMD EPYC).", "HSE06 single point in VASP, 2 runs (23 atoms): 455 to 609 s each on 32 vCPUs (AMD EPYC).", "dielectric-dependent hybrid single point in VASP (23 atoms): 743 s on 32 vCPUs (AMD EPYC)."]}